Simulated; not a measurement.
{"formula": "La2MgCoTe", "space_group": "P4/mmm", "property": "Bader charges", "method": {"name": "r²SCAN+rVV10, with Bader's analysis of the density", "program": "our DFT code", "known_error": "In our tests on over 100 crystals, our DFT code's and VASP's mean charges of an element differed by 0.01 e in the median, and by about 0.3 e at most, in perchlorates, where our DFT code's match a calculation with all the electrons."}, "notes": ["A Bader charge is not an oxidation state: in a salt it's usually smaller, and in an alloy it also counts how the atoms share the space.", "Our own script averages the atoms' charges, and gives any maximum of the density on a bond between two like atoms of a non-metal or metalloid to those atoms.", "Electrons between the atoms, as in an electride, count as an atom's unless the density has a maximum there.", "The values leave out spin–orbit coupling.", "The remaining notes are on the crystal's structure and ground state.", "r²SCAN puts the magnetic metals Cr, Fe and Co too low in energy beside many of their compounds, so this crystal's energy above the hull may be too high."], "structure": {"cell": {"a": 5.143, "c": 4.96}, "sites": [["La", "2e", 0, 0.5, 0.5], ["Mg", "1a", 0, 0, 0], ["Co", "1b", 0, 0, 0.5], ["Te", "1c", 0.5, 0.5, 0]], "relaxed_in": "r²SCAN+rVV10", "starting_structure": "a calculated one from the Alexandria database"}, "values": {"mean_charges_e": {"La": 1.11, "Mg": 1.37, "Co": -2.11, "Te": -1.48}, "mean_basin_volumes_Å3": {"La": 24.8, "Mg": 9.2, "Co": 27.5, "Te": 44.9}}, "ground_state": {"method": "r²SCAN+rVV10", "program": "our DFT code", "energy_above_hull_meV_per_atom": 134, "magnetic_order": "none"}, "run_times": {"this_property": ["Our DFT code, r²SCAN+rVV10 single point with Bader charges (5 atoms, 640 k-points): 22 s on 4 vCPUs (AMD EPYC)."]}}